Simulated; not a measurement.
{"formula": "LiMg2RuH7", "space_group": "P6_3/mmc", "property": "Seebeck coefficient against doping and temperature", "of": {"carriers": "holes"}, "method": {"name": "Boltzmann equation at a constant relaxation time, on HSE06's bands with spin–orbit coupling", "program": "The DFT code and BoltzTraP2 26.3.1", "known_error": "In our only tests with gaps over 1 eV in r²SCAN, on three oxides and TiCoSb, whose gaps reach 2.2 eV, it fell short of all 14 measured coefficients, typically by a third. Our tests had bands that were fitted to HSE06's levels at fewer k-points. Our checks add no k-points between the lines that a note describes, so a value can occasionally be off by several times what they show, above all where many bands cross near an edge, as in a supercell."}, "notes": ["Each mass is that of one parabolic band with as many holes and the same conductivity or Seebeck coefficient.", "The values without an axis are for grains of all orientations side by side.", "While one sign of carrier conducts, the coefficient depends on how the relaxation time changes with energy, and not on its length. The second set of values has scattering in proportion to the density of states, which in doped crystals missed measurements by more, nearly always falling short, and sometimes had the wrong sign.", "Doping only moves the Fermi level in the static crystal's bands, which is crude at 10²¹ per cm³. Phonon drag and polarons are left out, and whether the crystal can be so doped or so heated isn't calculated.", "The remaining notes are on the crystal's structure and ground state.", "The gap in r²SCAN is typically 20 to 30% too narrow, by our tests."], "caution": "Some of these results are doubtful; see the notes after them.", "structure": {"cell": {"a": 4.676, "c": 10.605}, "sites": [["Li", "2b", 0, 0, 0.25], ["Mg", "4f", "1/3", "2/3", 0.0755], ["Ru", "2a", 0, 0, 0], ["H", "2c", "1/3", "2/3", 0.25], ["H", "12k", 0.1658, 0.3316, 0.5951]], "relaxed_in": "r²SCAN", "starting_structure": "a measured one, of the deuterated compound, from the Crystallography Open Database"}, "values": {"net_doping_per_cm3": [1e+18, 1e+19, 1e+20, 1e+21], "seebeck_coefficient_microvolt_per_K": {"300 K": [780, 582, 384, 192], "600 K": [852, 654, 455, 258], "900 K": [889, 691, 493, 295]}, "seebeck_coefficient_with_scattering_by_density_of_states_microvolt_per_K": {"300 K": [731, 533, 336, 148], "600 K": [828, 630, 432, 239], "900 K": [883, 685, 487, 291]}, "seebeck_coefficient_by_axis_microvolt_per_K": {"a": {"300 K": [788, 590, 392, 200], "600 K": [858, 660, 461, 264], "900 K": [893, 694, 496, 298]}, "c": {"300 K": [766, 568, 370, 176], "600 K": [838, 640, 441, 245], "900 K": [881, 683, 485, 287]}}, "conductivity_over_relaxation_time_1e18_per_ohm_m_s": {"300 K": [0.0037, 0.037, 0.37, 3.3], "600 K": [0.0023, 0.023, 0.23, 2.2], "900 K": [0.0018, 0.018, 0.18, 1.7]}, "conductivity_over_relaxation_time_by_axis_1e18_per_ohm_m_s": {"a": {"300 K": [0.0037, 0.037, 0.36, 3.3], "600 K": [0.0025, 0.025, 0.24, 2.3], "900 K": [0.0019, 0.019, 0.19, 1.9]}, "c": {"300 K": [0.0038, 0.038, 0.37, 3.2], "600 K": [0.0021, 0.021, 0.21, 2.0], "900 K": [0.0015, 0.015, 0.15, 1.5]}}, "fermi_level_below_the_valence_band_top_eV": {"300 K": [-0.18, -0.12, -0.06, 0.0], "600 K": [-0.42, -0.3, -0.18, -0.06], "900 K": [-0.67, -0.49, -0.31, -0.13]}, "conductivity_mass_in_electron_masses": {"300 K": [7.6, 7.6, 7.7, 8.6], "600 K": [12, 12, 12, 13], "900 K": [16, 16, 16, 16]}, "seebeck_mass_in_electron_masses": {"300 K": [9.2, 9.2, 9.2, 9.0], "600 K": [8.0, 8.0, 8.0, 7.8], "900 K": [7.1, 7.1, 7.1, 7.0]}, "highest_power_factor_over_relaxation_time_1e10_W_per_m_K2_s": {"300 K": 12, "600 K": 15, "900 K": 15}, "doping_at_that_power_factor_per_cm3": {"300 K": 1e+21, "600 K": 1e+21, "900 K": 1e+21}, "seebeck_coefficient_at_that_power_factor_microvolt_per_K": {"300 K": 192, "600 K": 258, "900 K": 295}, "gap_of_these_bands_eV": 4.52}, "ground_state": {"method": "r²SCAN", "program": "dft", "energy_above_hull_meV_per_atom": 0, "magnetic_order": "none"}, "notes_on_the_results": {"notes": ["The holes are so heavy that they may hop rather than move in bands, which the calculation assumes.", "HSE06's levels were calculated at every k-point. A rough fit to them, from r²SCAN's bands, served only to choose the first of those k-points.", "The bands have a gap of 4.52 eV, against a gap of 3.51 eV in r²SCAN with spin–orbit coupling.", "Within 0.3 eV of their top, the valence bands have maxima at M (3 valleys), at a point near k = (0.17, 0.17, 0) (6 valleys, 0.21 eV lower) and at L (3 valleys, 0.28 eV lower). Here k is in the reciprocal axes of the conventional cell. Valleys with a barrier of under 15 meV between them count as one. Where two bands cross, the interpolation can make the crossing look like a valley.", "The sums count the calculated bands' states within 1.2 eV of the band edges, with BoltzTraP2's limit on the Fermi function's argument (fd._FD_XMAX) set to 60. For the second set, our script finds the mean squared velocity at each energy in bins of 0.005 meV, on up to eight randomly shifted k-meshes.", "BoltzTraP2 interpolated the bands from 234 k-points that symmetry leaves distinct, and misses further points near the edges by about 1 meV. The crystal's lattice planes lie up to 10.6 Å apart, so each k-point near a band edge was put on a line of 16 across the zone, at right angles to those planes. As a check, the sums were repeated with lines of half as many, and with a Fourier series that is smoother from one line to the next, each time with other random shifts. That changes the given tables of Seebeck coefficients and conductivities by 2% or less, with a coefficient's size taken as at least 86 μV/K and at most 500.", "The highest power factor is sought among the dopings of 10¹⁷ to 10²¹ per cm³ that give the coefficient the carriers' own sign, and leave the Fermi level within 0.5 eV of the gap. At 300, 600 and 900 K it is still rising at one of those limits."]}, "run_times": {"this_property": ["r²SCAN+SOC single point with band energies, 6 runs (22 atoms, 75 k-points): from 5 s (bands at 5 k-points) to 18 s (bands at 58 k-points) on 16 vCPUs (Intel Xeon), summing to 59 s.", "Gaussian-process model of a hybrid's correction to the bands, 4 runs: 1 to 2 s each on 4 vCPUs (AMD EPYC), summing to 5 s.", "HSE06+SOC single point with band energies, 3 runs (22 atoms, 32 k-points, light settings): from 2.5 min (bands at 12 k-points) to 7.0 min (bands at 18 k-points) on 16 vCPUs (Intel Xeon), summing to 13 min.", "HSE06+SOC single point with band energies, 3 runs (22 atoms, 32 k-points, light settings): from 5.9 min (bands at 74 k-points) to 19 min (bands at 105 k-points) on 16 vCPUs (Intel Xeon), summing to 32 min.", "BoltzTraP2, band interpolation and Boltzmann transport, 3 runs (22 atoms, 15 bands): from 24 s to 35 s (both of those: 234 irreducible k-points) on 4 vCPUs (AMD EPYC), summing to 94 s.", "BoltzTraP2, band interpolation and search for valleys (22 atoms, 15 bands, 85 irreducible k-points): 3 s on 4 vCPUs (AMD EPYC).", "Together these used 12 vCPU-hours."]}}